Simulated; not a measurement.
{"material": "amorphous SiO₂/largely crystalline HfO₂ with an oxide layer of 75% Eu and 25% Rb", "family": "dipole layers between amorphous silica and largely crystalline hafnia", "design": {"dopant": "Rb", "codopant": "Eu", "share": 75}, "added_cations_1e14_per_cm2": {"Eu": 5.44, "Rb": 1.81}, "method": "Learned potentials made this structure. NEP89 quenched the two films, and PET-MAD relaxed them, and then, with every mass set to 25 u, melted the middle of the stack at 5000 K, held it at 3200 K for 4.5 ps, cooled it to 1400 K in 9 ps and then to 100 K, and relaxed it. r²SCAN in VASP at 420 eV (PAW, Γ point, dipole correction) then relaxed it for up to 12 steps, towards 0.12 eV/Å. Atoms tagged 0 stayed where the potentials put them, and those tagged 2 moved as one body. A threshold shift is the vacuum step of a blank, which is the same stack with a layer of HfO₂, less this stack's. The learned potential is poor for open 4f shells, so it melted Y in place of Eu, and only the DFT relaxation tells the two apart. There Eu is trivalent, with its 4f electrons held in the core, so their levels are left out of the gap. Our DFT code has no PAW file of Eu, Gd or Yb with 4f in the core, so VASP calculated these cells. The undoped ones are our DFT code's.", "check_against_measurements": "This method missed its check: for six elements, differences between mean shifts were 0.32 V off, where 0.25 was allowed and predicting no change gives 0.44. That supports a large change's direction, and not its size. The other quantities are unchecked. No measured shift was compared for Eu. No measured shift was compared for Rb.", "limits": "There is no silicon channel, gate metal or fixed charge, and the layer was put at the interface by hand. The potentials have no explicit long-range electrostatics. PET-MAD's energies favour large dipoles more than r²SCAN's do, so it probably exaggerates differences between layers. The slab's free faces can set its gap. The melt's height is fixed by an assumed volume for each oxide, which the added thickness mostly repeats.", "note": "This is one small glass. Its step scatters from glass to glass by 0.6 to 1.2 V, depending on the layer, so only the mean of many is a prediction. A state's shares are of its weight inside VASP's PAW spheres, and another division would give other shares.", "zero_of_the_shifts": "The blank only adds HfO₂ to HfO₂, which should shift nothing, yet its vacuum step lies 0.26 ± 0.05 V from that of the stack with no layer, for an unknown cause. So the zero of these shifts is unsure by about that much, and those from the blank were mostly more negative than the measured ones.", "threshold_shift_of_all_cells_V": {"mean": -0.809, "standard_error": 0.083, "cells": 127, "mean_from_the_stack_with_no_layer": -0.547}, "r2SCAN": {"vacuum_step_hafnia_less_silica_eV": -0.913, "slab_gap_eV": 4.359, "highest_filled_state_shares": {"O": 0.77, "Si": 0.0, "Hf": 0.02, "Eu": 0.21, "Rb": 0.0}, "lowest_empty_state_shares": {"O": 0.29, "Si": 0.04, "Hf": 0.39, "Eu": 0.26, "Rb": 0.02}, "threshold_shift_V": -0.712, "largest_force_left_eV_per_angstrom": 0.098, "dopants": {"Eu": {"effective_coordination_number": 4.96, "oxygen_bond_angstrom": 2.276, "share_of_its_oxygens_on_Si": 0.48, "share_of_its_oxygens_on_Hf": 0.48}, "Rb": {"effective_coordination_number": 6.39, "oxygen_bond_angstrom": 2.933, "share_of_its_oxygens_on_Si": 0.8, "share_of_its_oxygens_on_Hf": 0.27}}, "Si_O_Si_bridges": 43, "oxygens_on_one_Si": 10, "O_O_bonds": 0}, "structure_from_the_learned_potentials": {"cell_angstrom": [10.5, 10.5, 29.0], "elements": "O Si O O O O O O O O O O O Si Si Si O O Si Si O O O O Si Si O Si Si O Si O Si O O O O Si O Si Si O O O Si O O O O O Si O O O O O O O Si O Si O Si O O Si Si Si Si O O O O Hf O O O Hf O O O Hf O O Hf O O Hf Hf O O Hf O O O O Hf O O O O Hf Hf O Hf O Hf Hf O Hf O O O Hf O O Hf O O Hf O O O Hf Hf O Hf O O O O Hf Hf O O Hf O O O O O Hf O O O Eu O Rb Eu O O O Eu Rb O Eu O O Eu O Eu O", "tags": "100110001110111100110010000011100110110001111101011010011110000111001100121121222111221122211111122121222221211212221121221121112212211221112221111111111111111111", "positions_angstrom": [[7.367, 8.726, 11.869], [8.002, 7.991, 5.892], [7.133, 3.147, 7.263], [7.972, 6.494, 9.3], [1.043, 6.531, 10.397], [8.863, 3.274, 5.355], [6.727, 7.056, 5.505], [1.797, 2.548, 8.342], [9.569, 7.31, 11.957], [5.779, 6.05, 15.791], [3.38, 5.843, 10.827], [3.029, 1.208, 6.428], [4.804, 2.49, 13.815], [4.844, 3.132, 12.326], [10.271, 3.305, 11.594], [7.222, 5.495, 16.475], [7.755, 9.486, 5.23], [6.931, 1.698, 5.006], [4.758, 5.971, 11.628], [6.134, 9.869, 11.836], [6.109, 5.636, 7.638], [7.339, 0.576, 7.366], [0.106, 3.43, 10.035], [2.779, 5.827, 8.244], [5.842, 5.8, 6.051], [6.678, 1.872, 8.133], [9.803, 2.257, 7.811], [6.895, 0.259, 5.808], [4.487, 8.873, 9.309], [1.339, 6.878, 13.164], [0.466, 6.392, 11.93], [10.271, 7.116, 8.023], [10.006, 3.238, 6.492], [9.673, 10.07, 11.954], [8.732, 2.82, 11.76], [5.298, 10.439, 5.81], [5.882, 5.639, 10.458], [7.371, 2.163, 11.172], [10.113, 4.796, 6.938], [2.876, 5.554, 6.644], [8.895, 7.682, 8.682], [7.305, 2.06, 9.581], [7.036, 0.726, 11.761], [5.143, 9.733, 10.537], [8.937, 8.721, 11.421], [0.57, 1.977, 12.194], [8.03, 8.326, 7.477], [4.646, 4.739, 12.723], [1.516, 6.285, 6.059], [5.374, 9.903, 13.237], [0.489, 0.418, 11.48], [4.183, 9.732, 7.976], [6.32, 3.237, 11.694], [0.881, 2.665, 5.843], [4.234, 6.1, 5.92], [9.148, 8.778, 9.819], [2.16, 3.09, 14.469], [3.08, 8.118, 9.63], [2.524, 6.586, 9.69], [3.01, 3.944, 6.45], [10.464, 6.344, 6.599], [6.355, 4.455, 5.236], [4.367, 0.51, 7.013], [10.478, 4.793, 12.22], [0.373, 0.812, 9.887], [6.363, 6.348, 9.075], [2.219, 2.569, 6.762], [7.271, 3.165, 5.65], [0.387, 2.198, 9.023], [5.608, 7.767, 8.968], [9.401, 7.14, 5.593], [5.075, 1.674, 7.916], [7.324, 7.228, 20.284], [9.084, 10.075, 23.566], [3.906, 2.126, 20.363], [0.227, 5.745, 18.279], [5.583, 8.611, 22.173], [9.126, 6.399, 19.599], [2.084, 0.834, 21.986], [2.084, 3.359, 22.174], [7.334, 0.868, 23.942], [7.203, 8.465, 17.952], [7.347, 1.932, 20.398], [2.301, 7.666, 18.263], [7.333, 7.492, 22.462], [3.832, 6.119, 23.934], [3.846, 8.279, 15.425], [3.879, 3.412, 18.708], [2.084, 10.076, 23.567], [3.835, 8.927, 23.994], [9.082, 0.828, 21.983], [5.447, 0.661, 19.878], [5.619, 1.963, 18.377], [8.897, 4.383, 19.449], [1.533, 10.416, 17.654], [6.984, 8.98, 16.12], [7.318, 3.196, 18.712], [3.834, 0.869, 23.937], [2.084, 8.609, 22.175], [5.136, 7.197, 12.549], [5.584, 6.085, 21.981], [2.102, 6.258, 19.798], [3.834, 2.244, 22.467], [9.084, 3.354, 22.178], [5.584, 4.828, 23.563], [7.331, 3.678, 23.992], [3.832, 7.495, 22.464], [0.252, 3.54, 18.763], [7.333, 8.926, 23.989], [3.773, 7.045, 17.014], [7.228, 10.1, 19.215], [0.335, 3.676, 23.992], [5.806, 4.314, 19.531], [5.585, 10.077, 23.566], [9.085, 8.606, 22.174], [0.331, 6.117, 23.942], [9.074, 0.691, 19.876], [3.836, 7.1, 20.443], [9.087, 6.078, 21.982], [2.002, 0.618, 19.691], [2.078, 6.083, 21.984], [3.834, 3.678, 23.992], [1.997, 4.319, 19.62], [0.63, 8.712, 17.914], [0.333, 7.489, 22.468], [3.772, 10.171, 19.592], [5.544, 6.286, 19.74], [9.025, 1.97, 18.347], [0.334, 8.925, 23.994], [7.333, 6.12, 23.934], [2.593, 5.824, 15.942], [2.083, 4.827, 23.566], [7.332, 2.241, 22.468], [0.361, 7.21, 20.347], [3.917, 5.509, 18.438], [0.334, 2.24, 22.466], [5.584, 3.361, 22.172], [9.186, 8.119, 18.33], [5.316, 7.778, 18.26], [0.232, 2.035, 20.329], [5.586, 0.835, 21.985], [9.084, 4.826, 23.566], [0.332, 0.866, 23.938], [0.205, 9.985, 19.719], [3.774, 3.05, 16.757], [0.314, 5.65, 16.058], [7.076, 3.906, 16.819], [7.72, 5.386, 12.904], [1.86, 1.845, 16.308], [2.143, 0.248, 14.839], [1.756, 10.18, 12.093], [3.729, 2.47, 11.441], [2.748, 1.45, 13.143], [6.434, 1.266, 15.611], [8.558, 5.772, 15.602], [1.916, 8.688, 14.368], [0.603, 8.023, 16.033], [7.39, 6.251, 17.961], [3.832, 4.261, 14.981], [0.384, 3.515, 16.799], [5.75, 8.143, 14.467], [2.074, 2.212, 18.498]]}, "structure_after_r2SCAN": {"cell_angstrom": [10.5, 10.5, 29.0], "elements": "O Si O O O O O O O O O O O Si Si Si O O Si Si O O O O Si Si O Si Si O Si O Si O O O O Si O Si Si O O O Si O O O O O Si O O O O O O O Si O Si O Si O O Si Si Si Si O O O O Hf O O O Hf O O O Hf O O Hf O O Hf Hf O O Hf O O O O Hf O O O O Hf Hf O Hf O Hf Hf O Hf O O O Hf O O Hf O O Hf O O O Hf Hf O Hf O O O O Hf Hf O O Hf O O O O O Hf O O O Eu O Rb Eu O O O Eu Rb O Eu O O Eu O Eu O", "tags": "100110001110111100110010000011100110110001111101011010011110000111001100121121222111221122211111122121222221211212221121221121112212211221112221111111111111111111", "positions_angstrom": [[7.346, 8.695, 11.858], [8.002, 7.991, 5.892], [7.133, 3.147, 7.263], [7.954, 6.506, 9.311], [1.001, 6.486, 10.35], [8.863, 3.274, 5.355], [6.727, 7.056, 5.505], [1.797, 2.548, 8.342], [9.568, 7.303, 11.958], [5.245, 6.013, 15.925], [3.347, 5.842, 10.81], [3.029, 1.208, 6.428], [4.699, 2.496, 13.926], [4.826, 3.08, 12.415], [10.275, 3.253, 11.581], [6.72, 5.455, 16.51], [7.755, 9.486, 5.23], [6.931, 1.698, 5.006], [4.725, 5.909, 11.607], [6.1, 9.823, 11.838], [6.109, 5.636, 7.638], [7.339, 0.576, 7.366], [0.118, 3.422, 10.027], [2.779, 5.827, 8.244], [5.842, 5.8, 6.051], [6.678, 1.872, 8.133], [9.803, 2.257, 7.811], [6.895, 0.259, 5.808], [4.451, 8.858, 9.307], [1.35, 6.786, 13.092], [0.438, 6.339, 11.88], [10.271, 7.116, 8.023], [10.006, 3.238, 6.492], [9.658, 10.053, 11.964], [8.743, 2.75, 11.724], [5.298, 10.439, 5.81], [5.85, 5.558, 10.433], [7.342, 2.129, 11.207], [10.113, 4.796, 6.938], [2.876, 5.554, 6.644], [8.895, 7.682, 8.682], [7.213, 2.099, 9.612], [7.015, 0.67, 11.747], [5.116, 9.698, 10.538], [8.918, 8.71, 11.423], [0.576, 1.916, 12.14], [8.03, 8.326, 7.477], [4.559, 4.69, 12.702], [1.516, 6.285, 6.059], [5.29, 9.888, 13.221], [0.469, 0.38, 11.412], [4.183, 9.732, 7.976], [6.35, 3.176, 11.888], [0.881, 2.665, 5.843], [4.234, 6.1, 5.92], [9.145, 8.772, 9.823], [1.925, 2.942, 14.356], [3.03, 8.12, 9.606], [2.494, 6.583, 9.675], [3.01, 3.944, 6.45], [10.464, 6.344, 6.599], [6.355, 4.455, 5.236], [4.367, 0.51, 7.013], [10.428, 4.758, 12.194], [0.301, 0.791, 9.831], [6.345, 6.328, 9.084], [2.219, 2.569, 6.762], [7.271, 3.165, 5.65], [0.382, 2.193, 9.013], [5.56, 7.729, 8.983], [9.401, 7.14, 5.593], [5.075, 1.674, 7.916], [6.786, 7.161, 20.286], [8.535, 10.006, 23.546], [3.371, 2.074, 20.354], [-0.298, 5.63, 18.325], [5.034, 8.542, 22.152], [8.589, 6.3, 19.629], [1.535, 0.765, 21.966], [1.536, 3.29, 22.154], [6.785, 0.799, 23.921], [6.721, 8.403, 18.072], [6.808, 1.894, 20.388], [1.78, 7.581, 18.254], [6.784, 7.424, 22.442], [3.283, 6.05, 23.913], [3.51, 8.258, 15.515], [3.345, 3.367, 18.714], [1.535, 10.007, 23.547], [3.286, 8.858, 23.973], [8.533, 0.76, 21.963], [4.91, 0.63, 19.87], [5.092, 1.92, 18.37], [8.374, 4.297, 19.448], [1.042, 10.323, 17.674], [6.616, 8.968, 16.256], [6.784, 3.144, 18.722], [3.285, 0.8, 23.917], [1.535, 8.54, 22.155], [5.138, 7.132, 12.522], [5.036, 6.016, 21.96], [1.567, 6.184, 19.793], [3.285, 2.175, 22.446], [8.535, 3.285, 22.157], [5.035, 4.759, 23.542], [6.782, 3.61, 23.972], [3.283, 7.426, 22.444], [-0.269, 3.453, 18.744], [6.784, 8.858, 23.969], [3.323, 6.98, 17.061], [6.709, 10.049, 19.29], [-0.214, 3.607, 23.972], [5.287, 4.268, 19.519], [5.036, 10.008, 23.546], [8.536, 8.537, 22.154], [-0.218, 6.048, 23.922], [8.531, 0.645, 19.879], [3.284, 7.041, 20.439], [8.538, 6.009, 21.961], [1.479, 0.576, 19.678], [1.529, 6.014, 21.963], [3.285, 3.609, 23.972], [1.476, 4.249, 19.602], [0.114, 8.647, 17.997], [-0.216, 7.42, 22.447], [3.245, 10.139, 19.585], [4.997, 6.22, 19.781], [8.472, 1.896, 18.331], [-0.215, 8.856, 23.974], [6.784, 6.051, 23.913], [2.104, 5.879, 15.902], [1.534, 4.758, 23.545], [6.784, 2.172, 22.447], [-0.164, 7.148, 20.328], [3.389, 5.455, 18.472], [-0.215, 2.172, 22.446], [5.035, 3.292, 22.152], [8.68, 8.047, 18.411], [4.836, 7.699, 18.31], [-0.312, 1.991, 20.315], [5.037, 0.766, 21.965], [8.535, 4.757, 23.546], [-0.217, 0.797, 23.918], [-0.332, 9.959, 19.716], [3.246, 3.087, 16.779], [-0.217, 5.61, 16.1], [6.612, 3.863, 16.83], [7.67, 5.43, 12.789], [1.399, 1.779, 16.234], [1.758, 0.128, 14.794], [1.76, 10.111, 11.898], [3.809, 2.351, 11.463], [2.781, 1.225, 13.151], [6.53, 1.263, 15.57], [7.982, 5.786, 15.546], [1.518, 8.515, 14.525], [0.022, 7.976, 16.11], [6.946, 6.194, 17.987], [3.472, 4.274, 14.948], [-0.148, 3.436, 16.773], [5.458, 8.099, 14.55], [1.552, 2.154, 18.484]]}, "run_times": ["melt and quench of 2 cells with the learned potential PET-MAD, 64 runs (162 atoms): 2,958 to 5,435 s each on 4 vCPUs (AMD EPYC, Intel Xeon).", "r²SCAN relaxation in VASP, 127 runs (162 atoms): 1,085 to 6,194 s each on 16 vCPUs (AMD EPYC, Intel Xeon).", "HSE06 single point in VASP, 4 runs (162 atoms): 1,265 to 1,934 s each on 16 vCPUs (AMD EPYC, Intel Xeon)."]}